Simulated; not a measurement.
{"formula": "UNTe", "space_group": "P4/nmm", "property": "plasma frequency and Fermi velocity", "method": {"name": "r²SCAN", "program": "The DFT code and BoltzTraP2 26.3.1", "known_error": "In our tests on 28 metals, its plasma frequencies missed the measured ones by 13% in the median and were mostly too high, most of all in the magnets Fe and FeSn, at 1.7 and 2.6 times the measured."}, "notes": ["BoltzTraP2 interpolated the bands from 648 irreducible k-points. The sums over the Fermi surface are at 300 K, without spin–orbit coupling, averaged over magnetic domains. The plasma frequency is Drude's, unscreened. All electrons are taken to have one mean free path λ, which isn't calculated. Correlations that make electrons heavier are left out.", "In reality an actinide's 5f bands are much changed by spin–orbit coupling and by correlation, which are left out, so these figures are only a rough guide wherever those bands reach the Fermi level.", "These are the figures of the magnetic order that is given, and can change much with that order.", "The remaining notes are on the crystal's structure and ground state.", "A partly filled 5f shell has several states in r²SCAN, and a calculation can end in one that is up to 0.1 eV per atom above the lowest, with another gap and another ranking of the magnetic orders. In our tests, r²SCAN's volumes for metals with moments on uranium ran from 4% too small to 7% too large. In our tests against measurement, r²SCAN bound U₂N₃ too strongly, by 0.12 to 0.15 eV per atom, though it had UN's formation energy right.", "DFT can miss strong correlation in the 5f bands of uranium, so the real states at the Fermi level may be quite different.", "r²SCAN can give a metal moments that are too large, or that the real one lacks, and can choose the wrong order."], "caution": "The crystal's structure or ground state is in some doubt; see the notes after the results.", "structure": {"origin_choice": 2, "cell": {"a": 3.867, "c": 8.783}, "sites": [["U", "2c", 0.25, 0.25, 0.1329], ["N", "2a", 0.75, 0.25, 0], ["Te", "2c", 0.25, 0.25, 0.6691]], "relaxed_in": "r²SCAN", "starting_structure": "a measured one from the Crystallography Open Database"}, "values": {"plasma_frequency_eV": 1.49, "rms_fermi_velocity_1e5_m_per_s": 1.86, "resistivity_times_mean_free_path_1e-16_ohm_m2": 43.0, "lowest_plasma_frequency_eV": 0.94, "highest_plasma_frequency_eV": 1.69, "resistivity_times_mean_free_path_along_best_axis_1e-16_ohm_m2": 32.9, "resistivity_times_mean_free_path_along_worst_axis_1e-16_ohm_m2": 110, "spin_polarisation_of_current_percent": 98}, "ground_state": {"method": "r²SCAN", "program": "dft", "energy_above_hull_meV_per_atom": 0, "magnetic_order": "ferromagnetic", "kind_of_order_is_decided_in_this_method": false}, "notes_on_the_results": {"notes": ["The plasma frequency is 1.69 eV in the ab plane and 0.94 along c, with a root mean square of 1.49.", "The resistivity times λ is 32.9 × 10⁻¹⁶ Ω m² in the ab plane and 110 along c, with a harmonic mean of 43.0.", "The mean plasma frequency is 1.48 eV for the majority spin and 0.13 eV for the minority spin, which add in squares. In these sums the two spins have 0.53 and 0.00 states per eV and atom. With one relaxation time, the current's spin polarisation is 98%, in favour of the majority spin.", "The remaining notes are on the crystal's structure and ground state.", "Its volume ends 14% larger and its cell's c ends 17% longer than in the measured structure from which it began, which is beyond the usual error.", "The ground state's moments on uranium are the spins alone, without the orbital moments that spin–orbit coupling brings. The real moments on uranium, and their order, may be quite different, and in many such metals they vanish.", "The magnetic order is undecided, since the lowest states are too close to rank with confidence.", "A distortion to a lower symmetry strains the crystal by up to 0.5%, which is averaged out in the structure that is given.", "Spin–orbit coupling takes the ground state's density of states at the Fermi level from 0.55 to 0.68 per eV per atom."]}, "run_times": {"this_property": ["r²SCAN single point with band energies, 5 runs (6 atoms, 648 k-points, spin-polarised): from 31 s (bands at 111 k-points) to 47 s (bands at 648 k-points) on 16 vCPUs (AMD EPYC), summing to 3.1 min.", "BoltzTraP2, band interpolation and Boltzmann transport, 3 runs (6 atoms): from 4 s (12 bands, 111 irreducible k-points) to 4 s (12 bands, 648 irreducible k-points) on 4 vCPUs, summing to 12 s.", "Together these used 51 vCPU-minutes."]}}